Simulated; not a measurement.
{"formula": "NbOICl2", "space_group": "C2", "property": "relaxed structure and formation energy", "method": {"name": "r²SCAN+rVV10", "program": "dft", "known_error": "On crystals of molecules or chains in our tests, it missed measured formation enthalpies by 0.07 eV per atom and volumes by 3% on average. Its competing phases and elements may have used any of our builds. Put on one zero, their energies agreed within 0.13 meV per atom in nine of ten, but about one magnetic run in fifty ended in another state."}, "notes": ["The values with spin–orbit coupling rest on a further run, with no atom moved. All the others leave it out.", "The hull is built from a list of measured and predicted phases of these elements, in the same method. Most of those were relaxed by a learned potential and then loosely by DFT, which in a few left the potential's cell as it was.", "In our tests the cohesive energies of 22 transition metals missed by 0.4 eV per atom on average, and a compound carries its elements' errors in proportion.", "A label such as Cl1 counts that element's sites, in the structure's order.", "The formation energy is relative to bcc Nb, O₂ molecules, solid I₂ and Cl₂ molecules.", "The gap of a halide in r²SCAN+rVV10 is typically 25 to 35% too narrow, by our tests."], "structure": {"cell": {"a": 13.025, "b": 3.875, "c": 11.368, "beta": 116.31}, "sites": [["Nb", "4c", 0.1145, 0, 0.183], ["O", "4c", 0.1032, 0.5372, 0.1702], ["I", "4c", 0.0968, 0.0426, 0.4061], ["Cl", "4c", 0.1011, 0.0499, 0.9522], ["Cl", "4c", 0.1905, 0.5442, 0.7378]], "relaxed_in": "r²SCAN+rVV10", "before_relaxation": {"source": "a calculated one from the Open Quantum Materials Database", "space_group": "C2", "cell": {"a": 13.849, "b": 3.96, "c": 12.106, "beta": 120.91}, "sites": [["Nb", "4c", 0.1201, 0, 0.1843], ["O", "4c", 0.1116, 0.5421, 0.1735], ["I", "4c", 0.0991, 0.0505, 0.3904], ["Cl", "4c", 0.095, 0.057, 0.96], ["Cl", "4c", 0.1876, 0.5511, 0.7236]]}}, "values": {"formation_energy_eV_per_atom": -1.723, "energy_above_hull_meV_per_atom": 0, "cohesive_energy_eV_per_atom": 4.46, "band_gap_eV": 1.47, "gap_is_direct": false, "least_direct_gap_eV": 1.49, "density_g_per_cm3": 3.96, "volume_Å3_per_atom": 25.72, "magnetic_order": "none", "formation_energy_with_spin_orbit_eV_per_atom": -1.721, "band_gap_with_spin_orbit_eV": 1.38, "least_direct_gap_with_spin_orbit_eV": 1.38, "dimensions_of_bonding": 1, "is_polar": true, "nearest_neighbours_Å": {"Nb–O": 1.8, "Nb–Cl": 2.29, "Nb–I": 2.65}, "neighbours": {"Nb": "2 O at 1.80 and 2.09 Å, 3 Cl (1 at 2.29, 1 at 2.54 and 1 at 2.56 Å) and 1 I at 2.65 Å [NbO₂Cl₃I octahedron, uneven bonds, angles 80 to 100°]", "O": "2 Nb at 1.80 and 2.09 Å (171° apart)", "I": "1 Nb at 2.65 Å", "Cl1": "2 Nb at 2.54 and 2.56 Å (100° apart)", "Cl2": "1 Nb at 2.29 Å"}, "shortest_distances_of_other_pairs_Å": {"Nb–Nb": 3.87}, "lowest_mixture_of_other_formulas": [{"formula": "NbOCl3", "space_group": "P-42_1m", "share_of_atoms": 0.667, "formation_energy_eV_per_atom": -1.979, "structure_is_from": "the Materials Project"}, {"formula": "NbI5", "space_group": "Pnma", "share_of_atoms": 0.2, "formation_energy_eV_per_atom": -0.528, "structure_is_by_analogy": true}, {"formula": "NbO2I", "space_group": "Pnma", "share_of_atoms": 0.133, "formation_energy_eV_per_atom": -2.233, "structure_is_from": "the Materials Project"}], "energy_above_that_mixture_meV_per_atom": 0}, "notes_on_the_results": {"notes": ["DFT reaches this structure both by itself and after a learned potential has taken the relaxation's first steps. No distortion of lower symmetry was looked for, except any that an order of spins or orbitals brings, so the crystal may be unstable against one.", "Through its 2 O, 1 I and 3 Cl, Nb shares an edge with 1 Nb, and corners with 2 Nb (Nb–O–Nb 171°).", "The strongest bonds, judged by their lengths, form chains, and the shortest contact between those is Cl–Cl at 3.67 Å.", "Another structure of this formula, one from OQMD in space group C2 too, lies 3 meV per atom above the crystal, which counts as a tie, and has nearly the same volume.", "No moments survive from a start with parallel spins.", "The band gap is indirect, from the zone-boundary point k = (1, 0, 0) to a point near k = (1, 0.11, 0). At their nearest, the two edges' k-points lie 0.18 Å⁻¹ apart. The least direct gap lies at the zone-boundary point k = (1, 0, 0). Here k is in the reciprocal axes of the conventional cell."]}, "run_times": {"relaxation_and_ground_state": ["The learned potential PET-MAD, first guess at the structure, which DFT may not use (10 atoms): 15 s on 4 vCPUs (AMD EPYC).", "r²SCAN+rVV10 single point, 3 runs (10 atoms): from 9 s (30 k-points) to 11 s (36 k-points, spin-polarised) on 4 vCPUs, summing to 31 s.", "r²SCAN+rVV10 relaxation, 2 runs (10 atoms): 13 s (36 k-points, 9 steps) and 16 s (160 k-points, 2 steps) on 16 vCPUs (Intel Xeon).", "r²SCAN+rVV10 relaxation, 2 runs (10 atoms): 10 s (30 k-points, 2 steps) and 12 s (20 k-points, 7 steps) on 4 vCPUs (AMD EPYC).", "r²SCAN+rVV10 single point with band energies (10 atoms, 36 k-points, bands at 99 k-points): 11 s on 16 vCPUs (Intel Xeon).", "r²SCAN+rVV10 single point with band energies, 2 runs (10 atoms, 36 k-points): 10 s (bands at 15 k-points) and 15 s (bands at 25 k-points) on 4 vCPUs (AMD EPYC).", "r²SCAN+rVV10+SOC single point with band energies (10 atoms, 30 k-points, bands at 13 k-points): 11 s on 16 vCPUs (AMD EPYC).", "Together these used 20 vCPU-minutes."]}}